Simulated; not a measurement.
{"formula": "CsSrYCl6", "space_group": "P312", "property": "orbital make-up of the electronic states", "method": {"name": "r²SCAN+rVV10, with Löwdin's projections of the states", "program": "our DFT code", "known_error": "In our tests on 61 crystals, our DFT code and VASP agreed within 0.05 eV on a centre and 1 point on a share nine times in ten, but another choice of orbitals often changes a share by 10 to 60% of itself, and typically moves a centre by 0.1 eV, or by 0.3 for an early metal's d and 0.7 for a metal's p."}, "notes": ["Our DFT code projects the states on free atoms' orbitals, made orthogonal by Löwdin's method, and our own script averages over energy, so counts and shares are approximate.", "A shell's centre is the mean energy of the middle 80% of its filled states, over all its element's atoms, and its marks are the means around their 10% and 90% points. Its count includes its share of the bonds, so a formally empty shell has one too.", "Energies are from the valence-band top, and states are counted down to −17 eV. A shell may have gaps between its marks, so its centre is a mean and needn't be a level. Weight in a distant band can pull a mark far out, and the centre too.", "The shares of the highest filled and the lowest empty state are means over any states that are degenerate with them. Those within 0.3 eV can differ, since a flatter band nearby can outweigh that state.", "The rest of the states lies in shells that aren't named, such as most elements' outer s, or in no orbital, as between the atoms. Most metals' empty p shells aren't projected on, so their neighbours' counts and shares take in part of that weight.", "The empty d shell of Sr is projected on for the shares, and not for the counts.", "The empty d shell of Cs isn't projected on, so the other atoms' shares take in part of that weight.", "The d shells of Sr and Y are wide enough to take in part of the neighbours' states, so their weight in the filled states can be too high.", "These states are calculated without spin–orbit coupling, which would split Cs 5p.", "The remaining notes are on the crystal's structure and ground state.", "The gap of a halide in r²SCAN+rVV10 is typically 25 to 35% too narrow, by our tests."], "values": {"filled_shells": {"Cs 5p": {"electrons_per_atom": 6.0, "centre_eV": -5.38, "lower_mark_eV": -5.4, "upper_mark_eV": -5.2}, "Y 4d": {"electrons_per_atom": 1.6, "centre_eV": null, "lower_mark_eV": null, "upper_mark_eV": -0.9}, "Cl 3p": {"electrons_per_atom": 5.6, "centre_eV": -0.78, "lower_mark_eV": -1.6, "upper_mark_eV": -0.1}}, "shares_within_0.3_eV_of_the_valence_band_top_percent": {"Cl 3p": 97, "Sr 4d": 1, "the rest": 1}, "shares_within_0.3_eV_of_the_conduction_band_bottom_percent": {"Y 4d": 79, "Cl 3p": 10, "Sr 4d": 3, "the rest": 8}, "shares_of_the_highest_filled_state_percent": {"Cl 3p": 98, "the rest": 1}, "shares_of_the_lowest_empty_state_percent": {"Y 4d": 77, "Cl 3p": 9, "Sr 4d": 5, "the rest": 9}}, "structure": {"cell": {"a": 7.334, "c": 7.071}, "sites": [["Cs", "1a", 0, 0, 0], ["Sr", "1d", "1/3", "2/3", 0.5], ["Y", "1f", "2/3", "1/3", 0.5], ["Cl", "6l", 0.3924, 0.024, 0.7176]], "relaxed_in": "r²SCAN+rVV10", "starting_structure": "a calculated one from the Alexandria database"}, "ground_state": {"method": "r²SCAN+rVV10", "program": "our DFT code", "energy_above_hull_meV_per_atom": 62, "magnetic_order": "none"}, "notes_on_the_results": {"notes": ["Part of Y 4d lies far down, among the s bands, which pull its lower mark down to −12.9 eV, and can pull its centre too, which comes out at −2.82 eV, so neither is given as a value.", "The highest energy at which Cs 5p holds most of the states is −5.35 eV, and the next band begins 3.35 eV above that."]}, "run_times": {"this_property": ["Our DFT code, r²SCAN+rVV10 single point with density of states, 2 runs (9 atoms, 4×4×4 k-mesh, 648-point k-mesh for the density of states): 22 to 30 s each on 16 vCPUs (Intel Xeon).", "Of these, the runs added for the analysis of the shells (methods run: r²SCAN+rVV10) used 5.9 vCPU-minutes.", "Of these, the runs added for the analysis of the band edges (methods run: r²SCAN+rVV10) used 8.0 vCPU-minutes.", "A calculation may also rest on runs that weren't added for it."]}}